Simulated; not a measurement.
{"formula": "TiNbV4", "space_group": "F-43m", "property": "magnetic moments under pressure", "method": {"name": "r²SCAN, from cells of slightly less and more volume with the shape and atoms relaxed, at 0 K", "program": "dft", "known_error": "In our tests of r²SCAN on three strongly magnetic metals, the net moment's fall with pressure was within 12% of the measured one in two of them, but three times too small in YFe₂, and in 29 crystals whose d ln m/d ln V was 1 or more, another meta-GGA found no magnetic order in half, and typically differed by a factor of two in the rest."}, "caution": "The crystal's structure or ground state is in some doubt; see the notes after the results.", "structure": {"cell": {"a": 7.097}, "sites": [["Ti", "4a", 0, 0, 0], ["Nb", "4c", 0.25, 0.25, 0.25], ["V", "16e", 0.6252, 0.6252, 0.6252]], "relaxed_in": "r²SCAN", "starting_structure": "a calculated one from the Alexandria database"}, "values": {"log_moment_slope_with_log_volume": 5.22, "hydrostatic_bulk_modulus_GPa": 169}, "ground_state": {"method": "r²SCAN", "program": "dft", "energy_above_hull_meV_per_atom": 62, "magnetic_order": "ferromagnetic", "kind_of_order_is_decided_in_this_method": false}, "notes_on_the_results": {"notes": ["With 2% less and more volume (steps of 0.02 in ln V), and the shape and atoms relaxed, in the same magnetic order, the pressure changes by +3.51 and −3.23 GPa, which is a bulk modulus of 169 GPa.", "The integral of the spin density's size, which is 0.26 μB per atom, changes by −10.58% when squeezed and by +10.30% when stretched, so d ln m/d ln V is 5.22. The net moment changes by −0.163 and +0.152 μB per formula unit.", "The remaining notes are on the crystal's structure and ground state.", "The magnetic order is undecided, since the lowest states are too close to rank with confidence. DFT often gives a metal weak moments that the real one lacks, so this one's may not be real."]}, "run_times": {"this_property": ["r²SCAN relaxation in a fixed cell, 3 runs (6 atoms, 1,024 k-points, spin-polarised): from 9 s (1 step) to 28 s (3 steps) on 16 vCPUs (Intel Xeon), summing to 61 s."]}}